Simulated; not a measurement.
{"formula": "Sc2Ni6Ga", "space_group": "C2/m", "property": "orbital make-up of the electronic states", "method": {"name": "r²SCAN, with Löwdin's projections of the states", "program": "our DFT code", "known_error": "In our tests on 61 crystals, our DFT code and VASP agreed within 0.05 eV on a centre and 1 point on a share nine times in ten, but another choice of orbitals often changes a share by 10 to 60% of itself, and typically moves a centre by 0.1 eV, or by 0.3 for an early metal's d and 0.7 for a metal's p."}, "notes": ["Our DFT code projects the states on free atoms' orbitals, made orthogonal by Löwdin's method, and our own script averages over energy, so counts and shares are approximate.", "A shell's centre is the mean energy of the middle 80% of its filled states, over all its element's atoms, and its marks are the means around their 10% and 90% points. Its count includes its share of the bonds, so a formally empty shell has one too.", "Energies are from the Fermi level, and states are counted down to −12 eV, or −17 for Sc 3d, Ga 4s and Ga 4p. A shell may have gaps between its marks, so its centre is a mean and needn't be a level. Weight in a distant band can pull a mark far out, and the centre too.", "Densities of states are of both spins, and are converged to about 5%, except beside narrow peaks and in dips. Those at the Fermi level are averaged over about 0.1 eV, so beside a steep edge they take in its tail.", "The rest of the states lies in shells that aren't named, such as most elements' outer s, or in no orbital, as between the atoms. Most metals' empty p shells aren't projected on, so their neighbours' counts and shares take in part of that weight.", "The d shell of Sc is wide enough to take in part of the neighbours' states, so its weight in the filled states and at the Fermi level can be too high."], "values": {"filled_shells": {"Sc 3d": {"electrons_per_atom": 1.9, "centre_eV": -2.31, "lower_mark_eV": -4.8, "upper_mark_eV": -0.6}, "Ni 3d": {"electrons_per_atom": 8.9, "centre_eV": -1.96, "lower_mark_eV": -3.5, "upper_mark_eV": -0.7}, "Ga 4s": {"electrons_per_atom": 1.3, "centre_eV": -7.6, "lower_mark_eV": -8.9, "upper_mark_eV": -3.4}, "Ga 4p": {"electrons_per_atom": 2.7, "centre_eV": -3.6, "lower_mark_eV": -5.8, "upper_mark_eV": -1.2}}, "states_at_the_fermi_level_per_eV_per_atom": 0.62, "mean_states_per_eV_per_atom_in_ranges_from_the_fermi_level": {"−1.5 to 0 eV": 1.65, "−0.3 to 0 eV": 0.68, "0 to 0.3 eV": 0.54, "0 to 1.5 eV": 0.59}, "shares_at_the_fermi_level_percent": {"Ni 3d": 63, "Sc 3d": 14, "Ga 4p": 5, "Ga 4s": 1, "the rest": 17}, "states_at_the_fermi_level_per_eV_per_atom_of_its_element": {"Sc 3d": 0.38, "Ni 3d": 0.58, "Ga 4s": 0.061, "Ga 4p": 0.28}}, "structure": {"cell": {"a": 8.546, "b": 5.051, "c": 5.658, "beta": 102.99}, "sites": [["Sc", "4i", 0.3529, 0, 0.151], ["Ni", "4i", 0.1223, 0, 0.6743], ["Ni", "8j", 0.1322, 0.2644, 0.3329], ["Ga", "2a", 0, 0, 0]], "relaxed_in": "r²SCAN", "starting_structure": "a calculated one from the Alexandria database"}, "ground_state": {"method": "r²SCAN", "program": "our DFT code", "energy_above_hull_meV_per_atom": 50, "magnetic_order": "none"}, "notes_on_the_results": {"notes": ["Within 1.5 eV of the Fermi level the density of states, per eV and atom and averaged over about 0.1 eV, is highest (2.36) at −1.35 eV. Within 1.5 eV of the Fermi level it is lowest (0.49) at +1.05 eV."]}, "run_times": {"this_property": ["Our DFT code, r²SCAN single point with density of states (9 atoms, 448 k-points, 2,700-point k-mesh for the density of states): 36 s on 16 vCPUs (AMD EPYC)."]}}